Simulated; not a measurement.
{"formula": "TiMnRuGa", "space_group": "F-43m", "property": "Bader charges", "method": {"name": "r²SCAN, with Bader's analysis of the density", "program": "our DFT code", "known_error": "In our tests on over 100 crystals, our DFT code's and VASP's mean charges of an element differed by 0.01 e in the median, and by about 0.3 e at most, in perchlorates, where our DFT code's match a calculation with all the electrons."}, "notes": ["Sites are numbered by element in the order of the structure's list, and are given only where an element's atoms differ by 0.05 e or more.", "A range is over the atoms of one site, which the magnetic order or its distortion makes unlike.", "A Bader charge is not an oxidation state: in a salt it's usually smaller, and in an alloy it also counts how the atoms share the space.", "Our own script averages the atoms' charges, and gives any maximum of the density on a bond between two like atoms of a non-metal or metalloid to those atoms.", "Electrons between the atoms, as in an electride, count as an atom's unless the density has a maximum there.", "The remaining notes are on the crystal's structure and ground state.", "r²SCAN can give a metal moments that are too large, or that the real one lacks, and can choose the wrong order."], "caution": "The crystal's structure or ground state is in some doubt; see the notes after the results.", "values": {"mean_charges_e": {"Ti": 1.27, "Mn": 0.15, "Ru": -1.31, "Ga": -0.11}, "charges_of_unlike_sites_e": {"Ga": {"from": -0.14, "to": -0.08}}, "mean_basin_volumes_Å3": {"Ti": 9.8, "Mn": 12.9, "Ru": 19.5, "Ga": 13.8}}, "structure": {"cell": {"a": 6.074}, "sites": [["Ti", "4a", 0, 0, 0], ["Mn", "4c", 0.25, 0.25, 0.25], ["Ru", "4d", 0.75, 0.75, 0.75], ["Ga", "4b", 0.5, 0.5, 0.5]], "relaxed_in": "r²SCAN", "starting_structure": "a calculated one from the Open Quantum Materials Database"}, "ground_state": {"method": "r²SCAN", "program": "our DFT code", "energy_above_hull_meV_per_atom": 49, "magnetic_order": "antiferromagnetic"}, "notes_on_the_results": {"notes": ["The remaining notes are on the crystal's structure and ground state.", "In its magnetic order, a distortion shifts atoms by up to 0.02 Å, which is averaged out in the structure that is given."]}, "run_times": {"this_property": ["Our DFT code, r²SCAN single point with Bader charges (16 atoms, 1,024 k-points, spin-polarised): 1.8 min on 16 vCPUs (AMD EPYC)."]}}